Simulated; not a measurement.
{"material": "amorphous SiO₂/largely crystalline HfO₂ with an oxide layer of 75% Al and 25% Po", "family": "dipole layers between amorphous silica and largely crystalline hafnia", "design": {"dopant": "Po", "codopant": "Al", "share": 75}, "added_cations_1e14_per_cm2": {"Al": 5.44, "Po": 1.81}, "method": "Learned potentials made this structure. NEP89 quenched the two films, and PET-MAD relaxed them, and then, with every mass set to 25 u, melted the middle of the stack at 5000 K, held it at 3200 K for 4.5 ps, cooled it to 1400 K in 9 ps and then to 100 K, and relaxed it. r²SCAN at 500 eV (PAW, Γ point, dipole correction) then relaxed it for up to 12 steps, towards 0.12 eV/Å. Atoms tagged 0 stayed where the potentials put them, and those tagged 2 moved as one body. The undoped stacks' and crystalline oxides' values were calculated beforehand in the DFT code, with the same PAW files. A threshold shift is the vacuum step of a blank, which is the same stack with a layer of HfO₂, less this stack's.", "check_against_measurements": "This method missed its check: for six elements, differences between mean shifts were 0.32 V off, where 0.25 was allowed and predicting no change gives 0.44. That supports a large change's direction, and not its size. The other quantities are unchecked. Measured with Al alone, in other stacks: +40 mV for each 10¹⁴/cm² (Suarez-Segovia et al., IEEE Electron Device Letters), and +0.12 V for 0.56 nm of its oxide (Zheng et al., IEEE Transactions on Electron Devices, 2022). No measured shift was compared for Po.", "limits": "There is no silicon channel, gate metal or fixed charge, and the layer was put at the interface by hand. The potentials have no explicit long-range electrostatics. PET-MAD's energies favour large dipoles more than r²SCAN's do, so it probably exaggerates differences between layers. The slab's free faces can set its gap. The melt's height is fixed by an assumed volume for each oxide, which the added thickness mostly repeats.", "note": "This is one small glass. Its step scatters from glass to glass by 0.6 to 1.2 V, depending on the layer, so only the mean of many is a prediction. A state's shares are as the DFT code divides it among the atoms, and another division would give other shares.", "zero_of_the_shifts": "The blank only adds HfO₂ to HfO₂, which should shift nothing, yet its vacuum step lies 0.26 ± 0.05 V from that of the stack with no layer, for an unknown cause. So the zero of these shifts is unsure by about that much, and those from the blank were mostly more negative than the measured ones.", "threshold_shift_of_all_cells_V": {"mean": -0.368, "standard_error": 0.079, "cells": 126, "mean_from_the_stack_with_no_layer": -0.106}, "r2SCAN": {"vacuum_step_hafnia_less_silica_eV": 0.073, "slab_gap_eV": 2.453, "highest_filled_state_shares": {"Si": 0.0, "O": 0.96, "Hf": 0.04, "Al": 0.0, "Po": 0.0}, "lowest_empty_state_shares": {"Si": 0.03, "O": 0.47, "Hf": 0.0, "Al": 0.0, "Po": 0.5}, "threshold_shift_V": -1.857, "largest_force_left_eV_per_angstrom": 0.11, "dopants": {"Al": {"effective_coordination_number": 3.99, "oxygen_bond_angstrom": 1.795, "share_of_its_oxygens_on_Si": 0.63, "share_of_its_oxygens_on_Hf": 0.42}, "Po": {"effective_coordination_number": 3.61, "oxygen_bond_angstrom": 2.083, "share_of_its_oxygens_on_Si": 0.5, "share_of_its_oxygens_on_Hf": 0.5}}, "Si_O_Si_bridges": 39, "oxygens_on_one_Si": 18, "O_O_bonds": 0}, "structure_from_the_learned_potentials": {"cell_angstrom": [10.5, 10.5, 29.0], "elements": "Si Si Si O O Si O Si O O O O O Si O Si O Si O O O Si O O Si O O O O O Si Si Si O Si Si O Si O O O O Si O Si O O O O O Si Si O O O Si Si O O O Si O O Si O O O O O O O O O O Hf O Hf Hf Hf O O Hf O O O O O O Hf Hf O Hf Hf O O Hf Hf O O Hf Hf Hf O O O Hf O Hf O Hf Hf O O O O O Hf O O Hf O O O O O O O O O O Hf O O O O O Hf O O Hf O O O Hf Al Al Al O O O Al Al O Al O O Po Po O O O O O O O", "tags": "011111111000010101011101111100100011001111100111110000000001000010010111211122221121122112212122121221212111221211121122111121211211222121222221111111111111111111111", "positions_angstrom": [[6.223, 4.49, 6.597], [5.652, 4.443, 9.492], [9.528, 1.692, 10.664], [4.998, 3.462, 10.531], [8.428, 2.525, 16.085], [0.8, 5.831, 10.692], [1.034, 4.871, 9.402], [8.456, 6.137, 11.404], [9.756, 6.378, 10.462], [4.187, 0.811, 5.947], [7.568, 8.087, 6.049], [6.368, 3.982, 8.125], [7.666, 4.291, 5.85], [4.434, 9.503, 16.029], [9.73, 7.758, 7.53], [4.128, 2.289, 11.37], [4.166, 2.169, 8.141], [5.869, 2.573, 13.97], [9.373, 4.705, 7.784], [6.051, 9.283, 15.935], [2.558, 2.524, 11.468], [1.98, 0.109, 14.816], [4.89, 8.663, 6.402], [0.321, 0.71, 10.42], [4.486, 4.706, 15.398], [7.27, 7.111, 10.975], [8.035, 4.617, 11.654], [6.486, 9.332, 10.514], [3.679, 10.112, 8.24], [10.27, 10.38, 7.257], [7.279, 10.311, 9.527], [9.988, 9.17, 8.271], [6.169, 7.696, 6.858], [6.127, 0.39, 8.422], [6.003, 7.702, 10.076], [3.047, 7.998, 11.385], [9.416, 6.224, 5.5], [9.2, 7.764, 5.995], [9.519, 3.06, 9.832], [1.392, 3.337, 13.89], [1.392, 9.157, 15.275], [8.885, 6.873, 12.869], [0.925, 9.662, 10.472], [8.571, 9.499, 8.948], [10.389, 3.931, 8.796], [3.957, 10.328, 17.381], [8.08, 0.979, 10.445], [9.86, 2.275, 12.212], [1.974, 6.928, 10.735], [6.482, 1.009, 17.7], [9.216, 4.729, 6.154], [3.746, 9.859, 6.62], [6.428, 7.874, 8.481], [5.076, 3.48, 5.992], [2.205, 9.547, 6.08], [0.645, 10.102, 5.924], [0.906, 2.618, 6.255], [0.977, 9.071, 8.891], [0.717, 1.18, 5.452], [5.526, 5.946, 9.744], [3.995, 2.358, 6.521], [5.842, 6.102, 6.559], [2.51, 2.918, 6.129], [4.596, 0.791, 8.903], [4.461, 0.971, 10.483], [0.59, 2.769, 7.875], [10.373, 3.712, 5.578], [10.384, 8.922, 11.53], [10.183, 8.895, 5.229], [3.221, 5.401, 14.703], [4.771, 2.145, 12.847], [4.493, 7.896, 10.703], [9.901, 4.546, 21.949], [5.736, 1.668, 15.348], [0.16, 8.334, 16.877], [5.099, 2.915, 18.923], [1.152, 0.41, 22.242], [6.401, 8.319, 23.339], [2.897, 3.072, 23.341], [6.401, 9.793, 21.95], [1.627, 1.376, 15.844], [9.973, 10.419, 19.153], [6.4, 1.82, 21.756], [9.016, 8.735, 18.308], [6.486, 7.118, 17.933], [4.649, 1.776, 23.714], [1.151, 1.781, 23.714], [8.452, 5.558, 20.066], [6.536, 1.531, 19.708], [9.901, 3.074, 23.341], [2.902, 9.796, 21.955], [9.54, 3.692, 19.967], [6.398, 3.071, 23.341], [9.32, 6.613, 16.542], [1.151, 7.029, 23.715], [9.904, 8.323, 23.343], [2.953, 9.912, 19.282], [2.901, 1.823, 21.756], [4.566, 5.296, 20.128], [4.651, 0.409, 22.241], [4.648, 5.657, 22.234], [10.14, 2.488, 17.044], [6.404, 7.069, 21.752], [3.628, 8.069, 19.078], [8.147, 1.776, 23.712], [2.406, 7.252, 14.767], [4.632, 0.398, 20.044], [3.164, 3.694, 19.747], [8.152, 7.026, 23.708], [1.15, 5.662, 22.238], [8.548, 6.768, 18.474], [1.147, 4.223, 23.768], [8.16, 0.32, 20.077], [10.219, 1.968, 18.952], [2.771, 2.131, 18.474], [4.649, 4.217, 23.762], [4.436, 1.875, 17.398], [9.691, 4.311, 18.047], [9.907, 1.825, 21.758], [2.902, 8.321, 23.341], [7.165, 6.774, 14.935], [3.77, 3.288, 15.994], [1.641, 6.954, 16.712], [5.138, 5.625, 16.542], [8.149, 4.218, 23.764], [7.767, 3.004, 19.778], [9.903, 9.795, 21.954], [4.135, 7.891, 15.981], [3.04, 5.037, 18.192], [6.4, 4.543, 21.949], [1.034, 5.4, 17.922], [1.229, 0.094, 20.207], [4.652, 7.024, 23.708], [2.9, 7.072, 21.754], [9.912, 7.075, 21.755], [0.098, 6.915, 18.725], [8.15, 5.658, 22.237], [1.203, 4.412, 19.886], [2.898, 4.545, 21.952], [8.151, 0.407, 22.241], [4.653, 9.466, 23.766], [8.149, 9.467, 23.767], [1.153, 9.471, 23.771], [4.552, 6.437, 18.543], [6.071, 7.3, 16.133], [0.526, 4.891, 13.68], [1.258, 2.15, 12.571], [7.353, 2.403, 13.388], [3.064, 7.813, 12.98], [0.61, 6.478, 14.349], [8.578, 3.531, 12.93], [2.105, 3.04, 15.449], [2.409, 9.478, 11.03], [8.877, 6.427, 14.798], [0.737, 4.9, 11.981], [0.999, 3.916, 16.424], [8.79, 8.933, 12.858], [7.607, 0.628, 16.042], [1.186, 9.527, 18.074], [5.586, 4.126, 14.365], [9.303, 8.622, 14.764], [9.306, 4.631, 14.122], [9.575, 0.397, 17.072], [3.617, 10.324, 14.866], [1.481, 0.611, 13.374]]}, "structure_after_r2SCAN": {"cell_angstrom": [10.5, 10.5, 29.0], "elements": "Si Si Si O O Si O Si O O O O O Si O Si O Si O O O Si O O Si O O O O O Si Si Si O Si Si O Si O O O O Si O Si O O O O O Si Si O O O Si Si O O O Si O O Si O O O O O O O O O O Hf O Hf Hf Hf O O Hf O O O O O O Hf Hf O Hf Hf O O Hf Hf O O Hf Hf Hf O O O Hf O Hf O Hf Hf O O O O O Hf O O Hf O O O O O O O O O O Hf O O O O O Hf O O Hf O O O Hf Al Al Al O O O Al Al O Al O O Po Po O O O O O O O", "tags": "011111111000010101011101111100100011001111100111110000000001000010010111211122221121122112212122121221212111221211121122111121211211222121222221111111111111111111111", "positions_angstrom": [[6.223, 4.49, 6.597], [5.724, 4.444, 9.524], [9.593, 1.709, 10.66], [5.08, 3.452, 10.549], [8.817, 2.48, 15.897], [0.877, 5.849, 10.652], [1.059, 4.857, 9.373], [8.585, 6.191, 11.465], [9.833, 6.39, 10.442], [4.187, 0.811, 5.947], [7.568, 8.087, 6.049], [6.368, 3.982, 8.125], [7.666, 4.291, 5.85], [4.67, 9.538, 15.907], [9.73, 7.758, 7.53], [4.213, 2.277, 11.388], [4.166, 2.169, 8.141], [6.036, 2.556, 13.932], [9.373, 4.705, 7.784], [6.278, 9.28, 15.778], [2.647, 2.522, 11.445], [2.114, 0.077, 14.775], [4.89, 8.663, 6.402], [0.403, 0.782, 10.342], [4.715, 4.747, 15.299], [7.365, 7.139, 11.009], [8.166, 4.677, 11.734], [6.538, 9.338, 10.52], [3.679, 10.112, 8.24], [10.27, 10.38, 7.257], [7.296, 10.332, 9.52], [9.988, 9.17, 8.271], [6.169, 7.696, 6.858], [6.127, 0.39, 8.422], [6.072, 7.694, 10.09], [3.088, 8.024, 11.316], [9.416, 6.224, 5.5], [9.2, 7.764, 5.995], [9.506, 3.081, 9.833], [1.587, 3.325, 13.849], [1.52, 9.128, 15.256], [9.112, 6.992, 12.858], [0.942, 9.709, 10.445], [8.571, 9.499, 8.948], [10.389, 3.931, 8.796], [4.305, 10.398, 17.268], [8.142, 0.968, 10.459], [9.988, 2.293, 12.19], [2.05, 6.948, 10.626], [6.829, 1.062, 17.659], [9.216, 4.729, 6.154], [3.746, 9.859, 6.62], [6.428, 7.874, 8.481], [5.076, 3.48, 5.992], [2.205, 9.547, 6.08], [0.645, 10.102, 5.924], [0.906, 2.618, 6.255], [0.977, 9.071, 8.891], [0.717, 1.18, 5.452], [5.636, 5.94, 9.803], [3.995, 2.358, 6.521], [5.842, 6.102, 6.559], [2.51, 2.918, 6.129], [4.596, 0.791, 8.903], [4.526, 0.964, 10.486], [0.59, 2.769, 7.875], [10.373, 3.712, 5.578], [10.331, 9.05, 11.45], [10.183, 8.895, 5.229], [3.448, 5.426, 14.582], [4.874, 2.138, 12.853], [4.547, 7.913, 10.66], [10.327, 4.613, 21.899], [5.959, 1.674, 15.304], [0.564, 8.296, 17.057], [5.491, 2.996, 18.854], [1.578, 0.478, 22.192], [6.827, 8.386, 23.289], [3.323, 3.14, 23.292], [6.827, 9.86, 21.9], [1.803, 1.372, 15.795], [10.357, 10.482, 19.209], [6.826, 1.888, 21.707], [9.425, 8.734, 18.454], [6.803, 7.156, 17.817], [5.075, 1.843, 23.664], [1.577, 1.848, 23.664], [8.844, 5.601, 20.01], [6.925, 1.584, 19.658], [10.327, 3.142, 23.292], [3.328, 9.863, 21.906], [9.933, 3.726, 19.929], [6.824, 3.138, 23.291], [9.526, 6.851, 16.442], [1.577, 7.096, 23.665], [10.33, 8.391, 23.293], [3.362, 10.049, 19.22], [3.327, 1.89, 21.706], [4.965, 5.372, 20.062], [5.076, 0.476, 22.191], [5.074, 5.724, 22.185], [10.464, 2.47, 16.983], [6.83, 7.136, 21.702], [4.001, 8.164, 18.981], [8.573, 1.843, 23.663], [2.586, 7.258, 14.73], [5.057, 0.466, 19.99], [3.606, 3.699, 19.722], [8.578, 7.093, 23.658], [1.576, 5.729, 22.189], [8.836, 6.823, 18.447], [1.573, 4.29, 23.718], [8.545, 0.39, 20.042], [10.614, 1.997, 18.894], [3.204, 2.086, 18.466], [5.075, 4.284, 23.713], [4.859, 1.924, 17.318], [10.048, 4.312, 17.975], [10.333, 1.892, 21.708], [3.328, 8.388, 23.291], [7.474, 6.894, 14.808], [4.034, 3.327, 15.926], [1.986, 6.894, 16.687], [5.406, 5.702, 16.393], [8.575, 4.286, 23.714], [8.173, 3.046, 19.699], [10.329, 9.863, 21.905], [4.314, 7.942, 15.853], [3.44, 5.027, 18.141], [6.826, 4.61, 21.899], [1.429, 5.32, 17.898], [1.65, 0.184, 20.169], [5.078, 7.091, 23.658], [3.326, 7.14, 21.705], [10.337, 7.142, 21.706], [0.441, 6.853, 18.635], [8.576, 5.725, 22.187], [1.607, 4.387, 19.818], [3.324, 4.612, 21.903], [8.576, 0.474, 22.192], [5.079, 9.533, 23.716], [8.575, 9.535, 23.717], [1.579, 9.538, 23.722], [4.879, 6.5, 18.478], [6.349, 7.357, 16.017], [0.729, 4.88, 13.667], [1.366, 2.119, 12.558], [7.492, 2.367, 13.284], [3.113, 7.823, 12.901], [0.745, 6.461, 14.372], [8.719, 3.531, 12.946], [2.385, 3.004, 15.372], [2.431, 9.498, 10.986], [9.15, 6.367, 14.739], [0.878, 4.954, 11.964], [1.34, 3.904, 16.378], [8.64, 9.018, 12.617], [7.98, 0.604, 16.0], [1.58, 9.608, 18.06], [5.813, 4.141, 14.272], [9.282, 9.64, 14.318], [9.504, 4.617, 14.105], [9.821, 0.384, 17.105], [3.756, 10.318, 14.782], [1.614, 0.59, 13.338]]}, "run_times": ["melt and quench of 2 cells with the learned potential PET-MAD, 64 runs (165 atoms): 3,810 to 7,407 s each on 4 vCPUs (AMD EPYC).", "r²SCAN relaxation, 127 runs (165 atoms): 298 to 1,766 s each on 16 vCPUs (AMD EPYC, Intel Xeon).", "HSE06 single point, 4 runs (165 atoms): 636 to 881 s each on 16 vCPUs (AMD EPYC, Intel Xeon)."]}